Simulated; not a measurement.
{"formula": "VMo2Al", "space_group": "Ama2", "property": "Bader charges", "method": {"name": "r²SCAN, with Bader's analysis of the density", "program": "our DFT code", "known_error": "In our tests on over 100 crystals, our DFT code's and VASP's mean charges of an element differed by 0.01 e in the median, and by about 0.3 e at most, in perchlorates, where our DFT code's match a calculation with all the electrons."}, "notes": ["Sites are numbered by element in the order of the structure's list, and are given only where an element's atoms differ by 0.05 e or more.", "A Bader charge is not an oxidation state: in a salt it's usually smaller, and in an alloy it also counts how the atoms share the space.", "Our own script averages the atoms' charges, and gives any maximum of the density on a bond between two like atoms of a non-metal or metalloid to those atoms.", "Electrons between the atoms, as in an electride, count as an atom's unless the density has a maximum there."], "structure": {"cell": {"a": 4.933, "b": 6.876, "c": 6.897}, "sites": [["V", "4b", 0.25, 0.1266, 0], ["Mo", "4a", 0, 0, 0.3796], ["Mo", "4b", 0.25, 0.3757, 0.252], ["Al", "4b", 0.25, 0.2557, 0.6271]], "relaxed_in": "r²SCAN", "starting_structure": "a calculated one from the Open Quantum Materials Database"}, "values": {"mean_charges_e": {"V": 0.64, "Mo": -0.71, "Al": 0.79}, "charges_of_unlike_sites_e": {"Mo1": -0.66, "Mo2": -0.77}, "mean_basin_volumes_Å3": {"V": 11.4, "Mo": 18.6, "Al": 9.9}}, "ground_state": {"method": "r²SCAN", "program": "our DFT code", "energy_above_hull_meV_per_atom": 5, "magnetic_order": "none"}, "run_times": {"this_property": ["Our DFT code, r²SCAN single point with Bader charges (8 atoms, 700 k-points): 60 s on 4 vCPUs (AMD EPYC)."]}}